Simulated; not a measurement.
{"formula": "LiGdSeS", "space_group": "R3m", "property": "relaxed structure and formation energy", "method": {"name": "r²SCAN", "program": "dft", "known_error": "On compounds other than oxides and halides in our tests, it missed measured formation enthalpies by 0.06 eV per atom and volumes by 1.6% on average. Its competing phases and elements may have used any of our builds. Put on one zero, their energies agreed within 0.13 meV per atom in nine of ten, but about one magnetic run in fifty ended in another state."}, "notes": ["A learned potential took the relaxation's first steps, and DFT finished it. No distortion of lower symmetry was looked for, except any that an order of spins or orbitals brings, so the crystal may be unstable against one.", "The hull is built from a list of measured and predicted phases of these elements, in the same method. Most of those were relaxed by a learned potential and then loosely by DFT, which in a few left the potential's cell as it was.", "Our list of phases has no other structure of this formula, so none was compared.", "Its gap is called direct or indirect in the zone of the magnetic cell, which is 4 times as large as the crystal's primitive cell and folds its bands.", "The gap in r²SCAN is typically 20 to 30% too narrow, by our tests.", "r²SCAN can choose the wrong magnetic order, or give one to a crystal that really has none."], "values": {"formation_energy_eV_per_atom": -1.991, "energy_above_hull_meV_per_atom": 4, "cohesive_energy_eV_per_atom": 4.76, "band_gap_eV": 2.2, "gap_is_direct": false, "least_direct_gap_eV": 2.22, "density_g_per_cm3": 5.12, "volume_Å3_per_atom": 22.3, "magnetic_order": "antiferromagnetic", "kind_of_order_is_decided_in_this_method": true, "net_moment_μB_per_formula_unit": 0.0, "dimensions_of_bonding": 3, "is_polar": true, "nearest_neighbours_Å": {"Gd–S": 2.76, "Li–Se": 2.79}, "neighbours": {"Li": "3 Se at 2.79 Å and 3 S at 2.83 Å [LiSe₃S₃ octahedron]", "Gd": "3 S at 2.76 Å and 3 Se at 2.88 Å [GdS₃Se₃ octahedron]", "Se": "3 Li at 2.79 Å and 3 Gd at 2.88 Å", "S": "3 Gd at 2.76 Å and 3 Li at 2.83 Å"}, "shortest_distances_of_other_pairs_Å": {"Li–Gd": 3.87}, "lowest_mixture_of_other_formulas": [{"formula": "LiGdS2", "space_group": "R-3m", "share_of_atoms": 0.5, "formation_energy_eV_per_atom": -2.071, "structure_is_from": "the Materials Project"}, {"formula": "LiGdSe2", "space_group": "R-3m", "share_of_atoms": 0.5, "formation_energy_eV_per_atom": -1.92, "structure_is_from": "the Materials Project"}], "energy_above_that_mixture_meV_per_atom": 4}, "structure": {"cell": {"a": 4.033, "c": 19.005}, "sites": [["Li", "3a", 0, 0, 0], ["Gd", "3a", 0, 0, 0.4962], ["Se", "3a", 0, 0, 0.2525], ["S", "3a", 0, 0, 0.7513]], "relaxed_in": "r²SCAN", "before_relaxation": {"source": "a calculated one from the Open Quantum Materials Database", "space_group": "R3m", "cell": {"a": 4.016, "c": 18.97}, "sites": [["Li", "3a", 0, 0, 0], ["Gd", "3a", 0, 0, 0.4951], ["Se", "3a", 0, 0, 0.2522], ["S", "3a", 0, 0, 0.7495]]}}, "notes_on_the_results": {"notes": ["Through its 3 Se and 3 S, Li shares edges with 6 Li and 6 Gd, and corners with 6 Gd. Through its 3 Se and 3 S, Gd shares edges with 6 Li and 6 Gd, and corners with 6 Li.", "The formation energy is relative to bcc Li, ferromagnetic hcp Gd, trigonal Se and orthorhombic S₈."]}, "run_times": {"relaxation_and_ground_state": ["The learned potential PET-OMat, first guess at the structure, which DFT may not use (4 atoms): 8 s on 4 vCPUs (AMD EPYC).", "r²SCAN single point, 9 runs (spin-polarised): from 4 s (4 atoms, 108 k-points) to 18 s (8 atoms, 64 k-points, light settings) on 4 vCPUs, summing to 79 s.", "r²SCAN relaxation, 2 runs (4 atoms, spin-polarised): 16 s (500 k-points, 5 steps) and 23 s (108 k-points, 7 steps) on 4 vCPUs.", "r²SCAN relaxation, 3 runs (spin-polarised): from 12 s (4 atoms, 512 k-points, 5 steps) to 50 s (16 atoms, 128 k-points, 3 steps) on 16 vCPUs, summing to 76 s.", "r²SCAN single point with band energies, 5 runs (16 atoms, 128 k-points, spin-polarised): from 17 s (bands at 15 k-points) to 54 s (bands at 76 k-points) on 16 vCPUs, summing to 3.2 min.", "Together these used 80 vCPU-minutes."]}}